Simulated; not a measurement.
{"formula": "Ta5VW2", "space_group": "I4/mmm", "property": "magnetic moments under pressure", "method": {"name": "r²SCAN, from cells of slightly less and more volume with the shape and atoms relaxed, at 0 K", "program": "dft", "known_error": "In our tests of r²SCAN on three strongly magnetic metals, the net moment's fall with pressure was within 12% of the measured one in two of them, but three times too small in YFe₂, and in 29 crystals whose d ln m/d ln V was 1 or more, another meta-GGA found no magnetic order in half, and typically differed by a factor of two in the rest."}, "notes": ["The values leave out spin–orbit coupling.", "The remaining notes are on the crystal's structure and ground state.", "r²SCAN can give a metal moments that are too large, or that the real one lacks, and can choose the wrong order."], "caution": "The crystal's structure or ground state is in some doubt; see the notes after the results.", "structure": {"cell": {"a": 4.578, "c": 12.977}, "sites": [["Ta", "2a", 0, 0, 0], ["Ta", "8g", 0, 0.5, 0.1274], ["V", "2b", 0, 0, 0.5], ["W", "4e", 0, 0, 0.2498]], "relaxed_in": "r²SCAN", "starting_structure": "a calculated one from the Alexandria database"}, "values": {"log_moment_slope_with_log_volume": 3.61, "hydrostatic_bulk_modulus_GPa": 210}, "ground_state": {"method": "r²SCAN", "program": "dft", "energy_above_hull_meV_per_atom": 62, "magnetic_order": "antiferromagnetic"}, "notes_on_the_results": {"notes": ["With 2% less and more volume (steps of 0.02 in ln V), and the shape and atoms relaxed, in the same magnetic order, the pressure changes by +4.34 and −4.07 GPa, which is a bulk modulus of 210 GPa. Each 1% of volume changes a by 0.31% and c by 0.37%.", "The integral of the spin density's size, which is 0.28 μB per atom, changes by −7.78% when squeezed and by +6.67% when stretched, so d ln m/d ln V is 3.61.", "The remaining notes are on the crystal's structure and ground state.", "In its magnetic order, a distortion strains the crystal by up to 0.4%, which is averaged out in the structure that is given."]}, "run_times": {"this_property": ["r²SCAN relaxation in a fixed cell, 9 runs (16 atoms, 392 k-points, spin-polarised): from 60 s (1 step) to 5.3 min (2 steps) on 16 vCPUs, summing to 21 min."]}}